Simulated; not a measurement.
{"series": "Ions by the loss of F from HfF₄₋ₙ(NMe2)ₙ, in the gas", "what_changes": "the number of F ligands that NMe2 replaces, n", "about": "These values are gathered from the members' own records, and the series may have further members that aren't given here. A pair of members is compared in the methods that have both. The methods disagree on it if two put it in opposite orders, each by more than any stated margin, and it's otherwise too close to tell if one is within that margin. Signs are counted likewise. A percentage is null where the mean size is within the margin. Agreement between methods doesn't show that they're right.", "quantities": [{"quantity": "the threshold at 0 K of dissociative attachment, with the electron on what is lost, in eV", "methods_and_checks": ["A threshold is the least energy that an electron has to bring for the parts at rest, with no barrier or resonance calculated, and a negative one means that the step gives out energy. Single points in PySCF, in a triple-zeta basis with diffuse functions (quadruple zeta for CCSD(T)), on ωB97X-D3(BJ) structures, with a shared spin–orbit shift and, unless the value is vertical, zero-point energy. A member may never have been made. Each ion has the lowest form that any start reached. Other isomers weren't searched for, and may lie lower. Thresholds of attachment aren't checked against measurements."], "members": [{"member": "e⁻ + HfF4 → HfF3 + F⁻", "ωB97M-V": 3.6, "PBE0-D3(BJ)": 3.54, "r²SCAN-D4": 3.62, "B2GP-PLYP-D3(BJ)": 3.56, "CCSD(T)": 3.61}, {"member": "e⁻ + HfF3(NMe2) → HfF2(NMe2) + F⁻", "ωB97M-V": 3.57, "PBE0-D3(BJ)": 3.48, "r²SCAN-D4": 3.54, "B2GP-PLYP-D3(BJ)": 3.52, "CCSD(T)": 3.55}, {"member": "e⁻ + HfF2(NMe2)2 → HfF(NMe2)2 + F⁻", "ωB97M-V": 3.67, "PBE0-D3(BJ)": 3.56, "r²SCAN-D4": 3.62, "B2GP-PLYP-D3(BJ)": 3.62}, {"member": "e⁻ + HfF(NMe2)3 → Hf(NMe2)3 + F⁻", "ωB97M-V": 3.81, "PBE0-D3(BJ)": 3.69, "r²SCAN-D4": 3.76, "B2GP-PLYP-D3(BJ)": 3.75}], "agreement": {"margin": 0.05, "all methods": {"on_each_member's_sign": {"agree": 4, "disagree": 0}, "on_each_pair's_order": {"agree": 4, "disagree": 0, "too_close_to_tell": 2}}, "PBE0-D3(BJ) against ωB97M-V": {"on_each_member's_sign": {"agree": 4, "disagree": 0}, "on_each_pair's_order": {"agree": 4, "disagree": 0, "too_close_to_tell": 2}, "mean_difference": -0.095, "mean_absolute_difference_as_percent_of_the_mean_size": 2.6, "mean_absolute_difference_in_changes_between_members_as_percent_of_their_mean_size": 25.3}, "r²SCAN-D4 against ωB97M-V": {"on_each_member's_sign": {"agree": 4, "disagree": 0}, "on_each_pair's_order": {"agree": 4, "disagree": 0, "too_close_to_tell": 2}, "mean_difference": -0.0275, "mean_absolute_difference_as_percent_of_the_mean_size": 1.0, "mean_absolute_difference_in_changes_between_members_as_percent_of_their_mean_size": 29.1}, "B2GP-PLYP-D3(BJ) against ωB97M-V": {"on_each_member's_sign": {"agree": 4, "disagree": 0}, "on_each_pair's_order": {"agree": 5, "disagree": 0, "too_close_to_tell": 1}, "mean_difference": -0.05, "mean_absolute_difference_as_percent_of_the_mean_size": 1.4, "mean_absolute_difference_in_changes_between_members_as_percent_of_their_mean_size": 7.6}, "CCSD(T) against ωB97M-V": {"on_each_member's_sign": {"agree": 2, "disagree": 0}, "on_each_pair's_order": {"agree": 0, "disagree": 0, "too_close_to_tell": 1}, "mean_difference": -0.005, "mean_absolute_difference_as_percent_of_the_mean_size": 0.4, "mean_absolute_difference_in_changes_between_members_as_percent_of_their_mean_size": null}}}, {"quantity": "the threshold at 0 K of dissociative ionisation, in eV", "methods_and_checks": ["A threshold is the least energy that an electron has to bring for the parts at rest, with no barrier or resonance calculated, and a negative one means that the step gives out energy. Single points in PySCF, in a triple-zeta basis with diffuse functions (quadruple zeta for CCSD(T)), on ωB97X-D3(BJ) structures, with a shared spin–orbit shift and, unless the value is vertical, zero-point energy. A member may never have been made. Each ion has the lowest form that any start reached. Other isomers weren't searched for, and may lie lower. The check that follows covers only the members that are marked as within it. On 16 measured thresholds of dissociative ionisation (of halomethanes, three hydrides and three carbonyls), ωB97M-V is off by a mean of 0.25 eV (2.1%), which passes the limit of 3% that was set beforehand, as do its trends."], "members": [{"member": "e⁻ + HfF4 → HfF3⁺ + F + 2 e⁻", "ωB97M-V": 14.93, "PBE0-D3(BJ)": 14.81, "r²SCAN-D4": 14.95, "B2GP-PLYP-D3(BJ)": 14.97, "CCSD(T)": 14.98}, {"member": "e⁻ + HfF3(NMe2) → HfF2(NMe2)⁺ + F + 2 e⁻", "ωB97M-V": 13.71, "PBE0-D3(BJ)": 13.55, "r²SCAN-D4": 13.69, "B2GP-PLYP-D3(BJ)": 13.68, "CCSD(T)": 13.72}, {"member": "e⁻ + HfF2(NMe2)2 → HfF(NMe2)2⁺ + F + 2 e⁻", "ωB97M-V": 12.96, "PBE0-D3(BJ)": 12.76, "r²SCAN-D4": 12.92, "B2GP-PLYP-D3(BJ)": 12.89}, {"member": "e⁻ + HfF(NMe2)3 → Hf(NMe2)3⁺ + F + 2 e⁻", "ωB97M-V": 12.37, "PBE0-D3(BJ)": 12.15, "r²SCAN-D4": 12.29, "B2GP-PLYP-D3(BJ)": 12.27}], "agreement": {"margin": 0.05, "all methods": {"on_each_member's_sign": {"agree": 4, "disagree": 0}, "on_each_pair's_order": {"agree": 6, "disagree": 0}}, "PBE0-D3(BJ) against ωB97M-V": {"on_each_member's_sign": {"agree": 4, "disagree": 0}, "on_each_pair's_order": {"agree": 6, "disagree": 0}, "mean_difference": -0.175, "mean_absolute_difference_as_percent_of_the_mean_size": 1.3, "mean_absolute_difference_in_changes_between_members_as_percent_of_their_mean_size": 4.0}, "r²SCAN-D4 against ωB97M-V": {"on_each_member's_sign": {"agree": 4, "disagree": 0}, "on_each_pair's_order": {"agree": 6, "disagree": 0}, "mean_difference": -0.03, "mean_absolute_difference_as_percent_of_the_mean_size": 0.3, "mean_absolute_difference_in_changes_between_members_as_percent_of_their_mean_size": 3.8}, "B2GP-PLYP-D3(BJ) against ωB97M-V": {"on_each_member's_sign": {"agree": 4, "disagree": 0}, "on_each_pair's_order": {"agree": 6, "disagree": 0}, "mean_difference": -0.04, "mean_absolute_difference_as_percent_of_the_mean_size": 0.4, "mean_absolute_difference_in_changes_between_members_as_percent_of_their_mean_size": 5.5}, "CCSD(T) against ωB97M-V": {"on_each_member's_sign": {"agree": 2, "disagree": 0}, "on_each_pair's_order": {"agree": 1, "disagree": 0}, "mean_difference": 0.03, "mean_absolute_difference_as_percent_of_the_mean_size": 0.2, "mean_absolute_difference_in_changes_between_members_as_percent_of_their_mean_size": 3.3}}}, {"quantity": "the threshold at 0 K of dissociative attachment, with the electron on what remains, in eV", "methods_and_checks": ["A threshold is the least energy that an electron has to bring for the parts at rest, with no barrier or resonance calculated, and a negative one means that the step gives out energy. Single points in PySCF, in a triple-zeta basis with diffuse functions (quadruple zeta for CCSD(T)), on ωB97X-D3(BJ) structures, with a shared spin–orbit shift and, unless the value is vertical, zero-point energy. A member may never have been made. Each ion has the lowest form that any start reached. Other isomers weren't searched for, and may lie lower. Thresholds of attachment aren't checked against measurements."], "members": [{"member": "e⁻ + HfF4 → HfF3⁻ + F", "ωB97M-V": 5.7, "PBE0-D3(BJ)": 5.64, "r²SCAN-D4": 5.88, "B2GP-PLYP-D3(BJ)": 5.69, "CCSD(T)": 5.63}, {"member": "e⁻ + HfF3(NMe2) → HfF2(NMe2)⁻ + F", "ωB97M-V": 6.17, "PBE0-D3(BJ)": 6.06, "r²SCAN-D4": 6.26, "B2GP-PLYP-D3(BJ)": 6.13, "CCSD(T)": 6.03}, {"member": "e⁻ + HfF2(NMe2)2 → HfF(NMe2)2⁻ + F", "ωB97M-V": 6.64, "PBE0-D3(BJ)": 6.49, "r²SCAN-D4": 6.67, "B2GP-PLYP-D3(BJ)": 6.57}, {"member": "e⁻ + HfF(NMe2)3 → Hf(NMe2)3⁻ + F", "ωB97M-V": 7.03, "PBE0-D3(BJ)": 6.81, "r²SCAN-D4": 6.96, "B2GP-PLYP-D3(BJ)": 6.89}], "agreement": {"margin": 0.05, "all methods": {"on_each_member's_sign": {"agree": 4, "disagree": 0}, "on_each_pair's_order": {"agree": 6, "disagree": 0}}, "PBE0-D3(BJ) against ωB97M-V": {"on_each_member's_sign": {"agree": 4, "disagree": 0}, "on_each_pair's_order": {"agree": 6, "disagree": 0}, "mean_difference": -0.135, "mean_absolute_difference_as_percent_of_the_mean_size": 2.1, "mean_absolute_difference_in_changes_between_members_as_percent_of_their_mean_size": 11.7}, "r²SCAN-D4 against ωB97M-V": {"on_each_member's_sign": {"agree": 4, "disagree": 0}, "on_each_pair's_order": {"agree": 6, "disagree": 0}, "mean_difference": 0.0575, "mean_absolute_difference_as_percent_of_the_mean_size": 1.4, "mean_absolute_difference_in_changes_between_members_as_percent_of_their_mean_size": 18.2}, "B2GP-PLYP-D3(BJ) against ωB97M-V": {"on_each_member's_sign": {"agree": 4, "disagree": 0}, "on_each_pair's_order": {"agree": 6, "disagree": 0}, "mean_difference": -0.065, "mean_absolute_difference_as_percent_of_the_mean_size": 1.0, "mean_absolute_difference_in_changes_between_members_as_percent_of_their_mean_size": 9.4}, "CCSD(T) against ωB97M-V": {"on_each_member's_sign": {"agree": 2, "disagree": 0}, "on_each_pair's_order": {"agree": 1, "disagree": 0}, "mean_difference": -0.105, "mean_absolute_difference_as_percent_of_the_mean_size": 1.8, "mean_absolute_difference_in_changes_between_members_as_percent_of_their_mean_size": 14.9}}}]}